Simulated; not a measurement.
{"formula": "PbZnCl4", "space_group": "I4_1/amd", "property": "band gap", "method": {"name": "HSE06, without phonons or spin–orbit coupling, but for the values that name the coupling", "program": "dft", "known_error": "In our tests on ten halides of Tl or Pb, HSE06 without spin–orbit coupling missed the measured gap by 0.3 eV on average, either way."}, "notes": ["HSE06's band edges were sought on its k-mesh, at points where the ground state's bands lie at or near their edges, and where its own levels pointed to a narrower gap. So a place that symmetry doesn't fix is usually taken from those bands, and is only rough.", "The change that spin–orbit coupling makes to the gap is from HSE06 made self-consistent with it.", "In our tests on five halides of Tl or Pb, HSE06's gap with the coupling was 0.4 to 1.0 eV narrower than the measured one.", "Coordinates of k are in the reciprocal axes of the conventional cell."], "values": {"band_gap_eV": 5.02, "gap_type": "indirect", "valence_top_at": "near k = (0.4, 0.4, 0)", "conduction_bottom_at": "near k = (0, 0, 0.24)", "least_direct_gap_eV": 5.1, "least_direct_gap_at": "near k = (0.44, 0.44, 0.01)", "band_gap_with_spin_orbit_eV": 4.27, "least_direct_gap_with_spin_orbit_eV": 4.36}, "structure": {"origin_choice": 2, "cell": {"a": 9.17, "c": 8.068}, "sites": [["Pb", "4a", 0, 0.75, 0.125], ["Zn", "4b", 0, 0.25, 0.375], ["Cl", "16h", 0, 0.0644, 0.1917]], "relaxed_in": "r²SCAN+rVV10", "starting_structure": "a calculated one from the Alexandria database"}, "ground_state": {"method": "r²SCAN+rVV10", "program": "dft", "energy_above_hull_meV_per_atom": 41, "band_gap_eV": 4.42, "band_gap_with_spin_orbit_eV": 3.64, "magnetic_order": "none"}, "run_times": {"this_property": ["HSE06 single point with band energies, 2 runs (12 atoms): 12 s (16 k-points, bands at 4 k-points) and 21 s (3×3×3 k-mesh, bands at 7 k-points) on 16 vCPUs (Intel Xeon).", "HSE06+SOC single point with band energies (12 atoms, 16 k-points, bands at 4 k-points): 2.0 min on 16 vCPUs (Intel Xeon).", "Together these used 40 vCPU-minutes."]}}